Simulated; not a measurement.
{"formula": "CaNiCN", "space_group": "P4/nmm", "property": "Bader charges", "method": {"name": "r²SCAN, with Bader's analysis of the density", "program": "our DFT code", "known_error": "In our tests on over 100 crystals, our DFT code's and VASP's mean charges of an element differed by 0.01 e in the median, and by about 0.3 e at most, in perchlorates, where our DFT code's match a calculation with all the electrons."}, "notes": ["A Bader charge is not an oxidation state: in a salt it's usually smaller, and in an alloy it also counts how the atoms share the space.", "Our own script averages the atoms' charges, and gives any maximum of the density on a bond between two like atoms of a non-metal or metalloid to those atoms.", "Electrons between the atoms, as in an electride, count as an atom's unless the density has a maximum there."], "structure": {"origin_choice": 2, "cell": {"a": 3.443, "c": 7.416}, "sites": [["Ca", "2c", 0.25, 0.25, 0.3358], ["Ni", "2a", 0.75, 0.25, 0], ["C", "2c", 0.25, 0.25, 0.8399], ["N", "2c", 0.25, 0.25, 0.6613]], "relaxed_in": "r²SCAN", "starting_structure": "a calculated one from the Alexandria database"}, "values": {"mean_charges_e": {"Ca": 1.44, "Ni": 0.26, "C": -0.05, "N": -1.64}, "mean_basin_volumes_Å3": {"Ca": 11.2, "Ni": 10.9, "C": 8.1, "N": 13.8}}, "ground_state": {"method": "r²SCAN", "program": "our DFT code", "energy_above_hull_meV_per_atom": 45, "magnetic_order": "none"}, "run_times": {"this_property": ["Our DFT code, r²SCAN single point with Bader charges (8 atoms, 968 k-points): 16 s on 4 vCPUs (AMD EPYC)."]}}